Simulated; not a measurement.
{"formula": "Mg3Rh4In", "space_group": "R-3m", "property": "relaxed structure and formation energy", "method": {"name": "r²SCAN", "program": "dft", "known_error": "On alloys and other crystals with few anions or none in our tests, it missed measured formation enthalpies by 0.05 eV per atom and volumes by 1.5% on average. Its competing phases and elements may have used any of our builds. Put on one zero, their energies agreed within 0.13 meV per atom in nine of ten, but about one magnetic run in fifty ended in another state."}, "notes": ["A learned potential took the relaxation's first steps, and DFT finished it. No distortion of lower symmetry was looked for, except any that an order of spins or orbitals brings, so the crystal may be unstable against one.", "The hull is built from a list of measured and predicted phases of these elements, in the same method. Most of those were relaxed by a learned potential and then loosely by DFT, which in a few left the potential's cell as it was.", "In our tests the cohesive energies of 22 transition metals missed by 0.4 eV per atom on average, and a compound carries its elements' errors in proportion.", "The states at the Fermi level are averaged over about 0.1 eV.", "A label such as Mg1 counts that element's sites, in the structure's order.", "The formation energy is relative to hcp Mg, fcc Rh and tetragonal In.", "Our list of phases has no other structure of this formula, so none was compared."], "structure": {"cell": {"a": 4.415, "c": 21.614}, "sites": [["Mg", "3a", 0, 0, 0], ["Mg", "6c", 0, 0, 0.2515], ["Rh", "6c", 0, 0, 0.1247], ["Rh", "6c", 0, 0, 0.3748], ["In", "3b", 0, 0, 0.5]], "relaxed_in": "r²SCAN", "before_relaxation": {"source": "a calculated one from the Alexandria database", "space_group": "R-3m", "cell": {"a": 4.458, "c": 21.806}, "sites": [["Mg", "3a", 0, 0, 0], ["Mg", "6c", 0, 0, 0.2514], ["Rh", "6c", 0, 0, 0.1245], ["Rh", "6c", 0, 0, 0.3746], ["In", "3b", 0, 0, 0.5]]}}, "values": {"formation_energy_eV_per_atom": -0.535, "energy_above_hull_meV_per_atom": 0, "cohesive_energy_eV_per_atom": 4.2, "band_gap_eV": 0.0, "states_at_fermi_level_per_eV_per_atom": 0.42, "unenhanced_sommerfeld_coefficient_mJ_per_K2_per_mol_of_atoms": 1.0, "density_g_per_cm3": 8.18, "volume_Å3_per_atom": 15.2, "magnetic_order": "none", "dimensions_of_bonding": 3, "is_polar": false, "nearest_neighbours_Å": {"Mg–Rh": 2.66, "Rh–In": 2.71}, "neighbours": {"Mg1": "8 Rh at 2.70 Å and 6 Mg at 3.10 Å", "Mg2": "8 Rh at 2.66 to 2.74 Å, 3 Mg at 3.10 Å and 3 In at 3.14 Å", "Rh1": "5 Mg (1 at 2.70, 3 at 2.71 and 1 at 2.74 Å), 3 In at 2.71 Å and 6 Rh (3 at 3.12 and 3 at 3.13 Å)", "Rh2": "7 Mg (1 at 2.66, 3 at 2.69 and 3 at 2.70 Å), 1 In at 2.71 Å and 6 Rh at 3.12 Å", "In": "8 Rh at 2.71 Å and 6 Mg at 3.14 Å"}, "lowest_mixture_of_other_formulas": [{"formula": "Mg5Rh6In", "space_group": "Immm", "share_of_atoms": 0.75, "formation_energy_eV_per_atom": -0.512, "structure_is_from": "Alexandria"}, {"formula": "MgRh2In", "space_group": "Fm-3m", "share_of_atoms": 0.25, "formation_energy_eV_per_atom": -0.602, "structure_is_from": "the Materials Project"}], "energy_above_that_mixture_meV_per_atom": 0}, "notes_on_the_results": {"notes": ["The relaxed crystal is itself among the listed phases, one from Alexandria.", "No lower state came from starting with parallel spins."]}, "run_times": {"relaxation_and_ground_state": ["The learned potential PET-MAD, first guess at the structure, which DFT may not use (8 atoms): 14 s on 4 vCPUs (AMD EPYC).", "r²SCAN single point, 5 runs (8 atoms): from 5 s (256 k-points, light settings) to 16 s (864 k-points) on 4 vCPUs (AMD EPYC), summing to 48 s.", "r²SCAN relaxation (8 atoms, 338 k-points, 5 steps): 16 s on 4 vCPUs (AMD EPYC).", "r²SCAN single point with band energies (8 atoms, 392 k-points, bands at 180 k-points): 20 s on 4 vCPUs (AMD EPYC).", "Together these used 6.5 vCPU-minutes."]}}